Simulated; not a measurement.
{"formula": "P2TeS8", "space_group": "C2/m", "property": "band gap", "method": {"name": "HSE06, without phonons or spin–orbit coupling, but for the values that name the coupling", "program": "dft", "known_error": "In our tests on 150 semiconductors to which it gave 1 to 4 eV, HSE06 missed the measured gap by 0.3 eV on average, and was up to about 1 eV too narrow in ionic ones."}, "notes": ["The change that spin–orbit coupling makes to the gap is from HSE06 made self-consistent with it.", "In our tests on 16 gaps under 4 eV, HSE06 with the coupling was 0.2 eV narrower than measured on average, and it can be 1 eV narrower in an ionic crystal.", "Coordinates of k are in the reciprocal axes of the conventional cell."], "values": {"band_gap_eV": 1.69, "gap_type": "direct", "valence_top_at": "zone-boundary point k = (1, 0, −0.5)", "conduction_bottom_at": "zone-boundary point k = (1, 0, −0.5)", "least_direct_gap_eV": 1.69, "band_gap_with_spin_orbit_eV": 1.62, "least_direct_gap_with_spin_orbit_eV": 1.62}, "structure": {"cell": {"a": 9.476, "b": 10.61, "c": 6.065, "beta": 108.35}, "sites": [["P", "4i", 0.2344, 0, 0.6961], ["Te", "2a", 0, 0, 0], ["S", "4i", 0.2465, 0, 0.3669], ["S", "4i", 0.4704, 0, 0.8163], ["S", "8j", 0.1445, 0.1547, 0.7939]], "relaxed_in": "r²SCAN+rVV10", "starting_structure": "a calculated one from the Alexandria database"}, "ground_state": {"method": "r²SCAN+rVV10", "program": "dft", "energy_above_hull_meV_per_atom": 87, "band_gap_eV": 1.04, "band_gap_with_spin_orbit_eV": 0.99, "magnetic_order": "none"}, "notes_on_the_results": {"notes": ["The valence bands are as high at the zone-boundary point k = (0, 1, 0), to within 0.01 eV."]}, "run_times": {"this_property": ["HSE06 single point with band energies, 2 runs (11 atoms): 15 s (12 k-points, bands at 2 k-points) and 39 s (75 k-points, bands at 7 k-points) on 16 vCPUs (AMD EPYC).", "HSE06+SOC single point with band energies (11 atoms, 12 k-points, bands at 2 k-points): 70 s on 16 vCPUs (AMD EPYC).", "Together these used 33 vCPU-minutes."]}}